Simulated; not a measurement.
{"formula": "Nb2Ir2SnGe", "space_group": "Pm", "property": "effective masses", "method": {"name": "r²SCAN without spin–orbit coupling or phonons, as the bare bands' conductivity masses, averaged over each edge's carriers at 300 K", "program": "The DFT code and BoltzTraP2 26.3.1", "known_error": "In our tests against HSE06 with spin–orbit coupling, r²SCAN's mean masses were 8% off for the electrons of 12 semiconductors and 13% off for the holes of nine, which were mostly too light."}, "notes": ["A carrier's mass is the harmonic mean over directions.", "The distance to the next band is the least at one k-point, among the states within 0.1 eV of the edge.", "Spin–orbit coupling on its heavy atoms can change the masses markedly.", "Coordinates of k are in the reciprocal axes of the conventional cell.", "The remaining notes are on the crystal's structure and ground state.", "In an intermetallic compound, boride, carbide or silicide of a transition metal, the gap in r²SCAN can be too wide as well as too narrow."], "values": {"electron_mass_mₑ": 0.29, "electron_masses_by_direction_mₑ": {"along [101]": 0.26, "along [10−1]": 0.31, "along b": 0.31}, "electron_density_of_states_mass_mₑ": 0.45, "effective_density_of_conduction_states_at_300_K_per_cm3": 7.5e+18, "conduction_bottom_at": "zone-boundary point k = (0, 0.5, 0)", "distance_to_the_next_conduction_band_eV": 0.01, "hole_mass_mₑ": 0.74, "hole_masses_by_direction_mₑ": {"along b": 0.68, "at 9° from the normal to the bc plane": 0.74, "at 9° from c": 0.82}, "hole_density_of_states_mass_mₑ": 1.3, "effective_density_of_valence_states_at_300_K_per_cm3": 3.7e+19, "valence_top_at": "zone-boundary point k = (0.5, 0.5, −0.5)", "distance_to_the_next_valence_band_eV": 0.0}, "structure": {"cell": {"a": 10.559, "b": 4.308, "c": 10.571, "beta": 109.48}, "sites": [["Nb", "1a", 0, 0, 0], ["Nb", "1a", 0.2442, 0, 0.752], ["Nb", "1a", 0.4945, 0, 0.4897], ["Nb", "1a", 0.7496, 0, 0.2473], ["Nb", "1b", 0.1217, 0.5, 0.3664], ["Nb", "1b", 0.37, 0.5, 0.1227], ["Nb", "1b", 0.6263, 0.5, 0.8763], ["Nb", "1b", 0.8697, 0.5, 0.6218], ["Ir", "1a", 0.2433, 0, 0.9992], ["Ir", "1a", 0.4975, 0, 0.7479], ["Ir", "1a", 0.7404, 0, 0.4909], ["Ir", "1a", 0.9997, 0, 0.2433], ["Ir", "1b", 0.1199, 0.5, 0.6294], ["Ir", "1b", 0.3699, 0.5, 0.3643], ["Ir", "1b", 0.6293, 0.5, 0.1282], ["Ir", "1b", 0.878, 0.5, 0.8781], ["Sn", "1a", 0.4976, 0, 0.9995], ["Sn", "1a", 0.7478, 0, 0.7469], ["Sn", "1a", 0.9971, 0, 0.4964], ["Sn", "1b", 0.3703, 0.5, 0.6204], ["Ge", "1a", 0.247, 0, 0.2459], ["Ge", "1b", 0.1215, 0.5, 0.8748], ["Ge", "1b", 0.6215, 0.5, 0.37], ["Ge", "1b", 0.8742, 0.5, 0.1228]], "relaxed_in": "r²SCAN", "starting_structure": "a calculated one from the Open Quantum Materials Database"}, "ground_state": {"method": "r²SCAN", "program": "dft", "energy_above_hull_meV_per_atom": 16, "magnetic_order": "none"}, "run_times": {"this_property": ["r²SCAN single point with band energies, 6 runs (24 atoms, 63 k-points): from 37 s (bands at 39 k-points) to 3.5 min (bands at 320 k-points) on 16 vCPUs (AMD EPYC), summing to 14 min.", "BoltzTraP2, band interpolation and Boltzmann transport (24 atoms, 10 bands, 793 irreducible k-points): 28 s on 4 vCPUs (AMD EPYC).", "Together these used 3.9 vCPU-hours."]}}